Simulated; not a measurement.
{"formula": "LaPtAuGa2", "space_group": "P4/nmm", "property": "phonon-limited electrical resistivity", "method": {"name": "Harmonic phonons and their coupling to the electrons by linear response in r²SCAN, without spin–orbit coupling, and then the Boltzmann equation, whose result our own script scales to the converged plasma energy", "program": "dft", "known_error": "In our tests it gave 0.35 to 1.6 times the measured resistivities of 37 compounds, and typically 0.85 times."}, "notes": ["The mesh of phonons stands for a supercell 12 Å wide. The electrons' smearing of 0.4 eV, with which the phonons were calculated, can hide a weak charge-density wave. For the sums over the Fermi surface, the phonons and their coupling were interpolated onto a much denser mesh.", "The resistivity that is given without an axis is the inverse of the conductivity's mean over directions, the mean free path is a mean too, and the plasma energy a root mean square.", "Spin–orbit coupling is left out, which may matter with Pt and Au.", "In our tests on 20 superconductors, λ in r²SCAN was typically 1.5 times the value inferred from experiment."], "caution": "Some of these results are doubtful; see the notes after them.", "values": {"resistivity_300K_microohm_cm": 42, "resistivity_by_axis_300K_microohm_cm": {"a": 32, "c": 110}, "resistivity_rise_300K_percent_per_K": 0.34, "resistivity_77K_microohm_cm": 9.1, "resistivity_of_8nm_wire_along_best_of_three_axes_300K_microohm_cm": 41, "current_weighted_mean_free_path_300K_nm": 3.5, "drude_lifetime_300K_fs": 5.6, "electronic_thermal_conductivity_by_wiedemann_franz_300K_W_per_m_K": 18, "plasma_energy_eV": 4.6, "plasma_energy_by_axis_eV": {"a": 5.2, "c": 2.7}, "root_mean_square_fermi_speed_1e6_m_per_s": 0.56, "states_of_both_spins_at_fermi_level_per_eV_per_atom": 0.51, "electron_phonon_coupling_lambda": 0.7, "transport_electron_phonon_coupling": 0.73, "phonon_energy_below_which_half_of_the_transport_coupling_lies_meV": 7.4, "phonon_energy_below_which_half_of_the_resistivity_at_77K_lies_meV": 6.6}, "structure": {"origin_choice": 2, "cell": {"a": 4.419, "c": 10.355}, "sites": [["La", "2c", 0.25, 0.25, 0.2584], ["Pt", "2c", 0.25, 0.25, 0.624], ["Au", "2a", 0.75, 0.25, 0], ["Ga", "2b", 0.75, 0.25, 0.5], ["Ga", "2c", 0.25, 0.25, 0.8621]], "relaxed_in": "r²SCAN", "starting_structure": "a calculated one from the Open Quantum Materials Database"}, "ground_state": {"method": "r²SCAN", "program": "dft", "energy_above_hull_meV_per_atom": 0, "magnetic_order": "none"}, "notes_on_the_results": {"notes": ["In μΩ cm, the resistivity is 1207 times the transport coupling, λ_tr, over the square of the plasma energy in eV, times 0.99 for how fully 300 K excites the phonons, and times 1.00 for the rest: the current favours the states that scatter least, and the bands change within kT of the Fermi level. The rise with temperature and the value at 77 K are by Ziman's formula, which at 77 K lay 10 to 80% above the full Boltzmann equation in our tests.", "The wire is a square one along a, the best of three directions at right angles, whose walls scatter every electron diffusely. Wires in other directions may differ: in our two tests on cubic metals, they gave up to 7% more in NiAl, and about twice as much in ReO₃.", "The mean free path isn't scaled to the converged plasma energy, and its convergence with the mesh for the Fermi surface wasn't checked. With an eighth of the points on the mesh for the Fermi surface, the resistivity comes out within 1%, and the wire's differs by under 1%. The full mesh's density of states is within 3% of the converged one. The phonons' own mesh wasn't refined. At q = (0, 0, 0.5), q = (0.5, 0, 0.5) and q = (0.5, 0.5, 0.5) in the reciprocal axes of the cell that is given, where a distortion would double the primitive cell, the phonons are merely interpolated, so an instability there could be missed."]}, "run_times": {"this_property": ["r²SCAN single point, 2 runs (10 atoms): 10 s (75 k-points) and 30 s (432 k-points) on 4 vCPUs (Intel Xeon).", "r²SCAN relaxation (10 atoms, 196 k-points, 2 steps): 9 s on 16 vCPUs (Intel Xeon).", "r²SCAN DFPT electron–phonon coupling with its ground state, Boltzmann resistivity and Eliashberg equations (10 atoms, 216 k-points, 8-point q-mesh, 4,096-point fine k- and q-mesh): 49 min on 60 vCPUs (Intel Xeon).", "Together these used 49 vCPU-hours."]}}